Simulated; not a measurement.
{"series": "GaN with 8 Mg on cation sites and 8 X on cation sites, in a cell of 48 formula units, as a film at 0% strain", "what_changes": "the element X", "about": "These values are gathered from the members' own records, and the series may have further members that aren't given here. A pair of members is compared in the methods that have both. The methods disagree on it if two put it in opposite orders, each by more than any stated margin, and it's otherwise too close to tell if one is within that margin. Signs are counted likewise. A percentage is null where the mean size is within the margin. Agreement between methods doesn't show that they're right.", "quantities": [{"quantity": "the wurtzite phase's gap, in eV", "methods_and_checks": ["DFT, from structures that the learned potential PET-MAD proposed. Each semilocal functional has its own relaxations, and any other method is a single point on those of r²SCAN+rVV10. A film is a bulk cell, strained from its own composition's stress-free wurtzite phase. The gap counts a defect's level. The nearest checks against measurements follow. The HSE06 gap, against AlScN, AlBN, AlYN and ZnMgO films: 12% off on 13 values (mark 10%); the changes are 39% off; 7 of 8 go the right way. This missed our marks."], "members": [{"member": "Ti", "r²SCAN+rVV10": 1.85, "r²SCAN": 1.86, "PBEsol": 1.57, "LDA": 1.54, "HSE06": 2.75}, {"member": "Zr", "r²SCAN+rVV10": 2.15, "r²SCAN": 2.15, "PBEsol": 1.69, "LDA": 1.84, "HSE06": 2.94}, {"member": "Hf", "r²SCAN+rVV10": 2.1, "r²SCAN": 2.1, "PBEsol": 1.63, "LDA": 1.81, "HSE06": 2.9}, {"member": "Si", "r²SCAN+rVV10": 2.13, "r²SCAN": 2.13, "PBEsol": 1.62, "LDA": 1.84, "HSE06": 3.03}], "agreement": {"margin": 0.03, "all methods": {"on_each_member's_sign": {"agree": 4, "disagree": 0}, "on_each_pair's_order": {"agree": 3, "disagree": 1, "too_close_to_tell": 2}}, "r²SCAN against r²SCAN+rVV10": {"on_each_member's_sign": {"agree": 4, "disagree": 0}, "on_each_pair's_order": {"agree": 4, "disagree": 0, "too_close_to_tell": 2}, "mean_difference": 0.0025, "mean_absolute_difference_as_percent_of_the_mean_size": 0.1, "mean_absolute_difference_in_changes_between_members_as_percent_of_their_mean_size": 3.2}, "PBEsol against r²SCAN+rVV10": {"on_each_member's_sign": {"agree": 4, "disagree": 0}, "on_each_pair's_order": {"agree": 4, "disagree": 0, "too_close_to_tell": 2}, "mean_difference": -0.43, "mean_absolute_difference_as_percent_of_the_mean_size": 20.9, "mean_absolute_difference_in_changes_between_members_as_percent_of_their_mean_size": 75.3}, "LDA against r²SCAN+rVV10": {"on_each_member's_sign": {"agree": 4, "disagree": 0}, "on_each_pair's_order": {"agree": 3, "disagree": 0, "too_close_to_tell": 3}, "mean_difference": -0.3, "mean_absolute_difference_as_percent_of_the_mean_size": 14.6, "mean_absolute_difference_in_changes_between_members_as_percent_of_their_mean_size": 8.6}, "HSE06 against r²SCAN+rVV10": {"on_each_member's_sign": {"agree": 4, "disagree": 0}, "on_each_pair's_order": {"agree": 4, "disagree": 0, "too_close_to_tell": 2}, "mean_difference": 0.847, "mean_absolute_difference_as_percent_of_the_mean_size": 41.2, "mean_absolute_difference_in_changes_between_members_as_percent_of_their_mean_size": 46.2}}}, {"quantity": "the barrier to uniform reversal by the layered hexagonal structure, in meV per formula unit", "methods_and_checks": ["DFT, from structures that the learned potential PET-MAD proposed. Each semilocal functional has its own relaxations, and any other method is a single point on those of r²SCAN+rVV10. A film is a bulk cell, strained from its own composition's stress-free wurtzite phase. A barrier is its top over the starting state, so it leaves out the larger climb from any lower structure on the way. Barriers have no measured values. The nearest checks against measurements follow, for r²SCAN+rVV10. The steepest slope of a uniform reversal's energy against its polarisation, in stress-free cells, against alloy films' coercive fields: 4.0 times as large on 9 values (mark 50%). This missed our marks. In clamped AlScN it's 6 times. Films switch by nuclei and moving walls. That slope's relative changes, against those of coercive fields: the changes are 39% off; 12 of 14 go the right way. This met our marks."], "members": [{"member": "Ti", "r²SCAN+rVV10": 373.3, "r²SCAN": 375.7, "PBEsol": 351.8, "LDA": 363.2, "HSE06": 382.3}, {"member": "Zr", "r²SCAN+rVV10": 334.1, "r²SCAN": 335.6, "PBEsol": 314.3, "LDA": 326.1, "HSE06": 337.0}, {"member": "Hf", "r²SCAN+rVV10": 344.3, "r²SCAN": 346.3, "PBEsol": 325.7, "LDA": 338.5, "HSE06": 352.9}, {"member": "Si", "r²SCAN+rVV10": 526.7, "r²SCAN": 522.7, "PBEsol": 498.3, "LDA": 517.3, "HSE06": 530.8}], "agreement": {"margin": 2.0, "all methods": {"on_each_member's_sign": {"agree": 4, "disagree": 0}, "on_each_pair's_order": {"agree": 6, "disagree": 0}}, "r²SCAN against r²SCAN+rVV10": {"on_each_member's_sign": {"agree": 4, "disagree": 0}, "on_each_pair's_order": {"agree": 6, "disagree": 0}, "mean_difference": 0.475, "mean_absolute_difference_as_percent_of_the_mean_size": 0.6, "mean_absolute_difference_in_changes_between_members_as_percent_of_their_mean_size": 3.2}, "PBEsol against r²SCAN+rVV10": {"on_each_member's_sign": {"agree": 4, "disagree": 0}, "on_each_pair's_order": {"agree": 6, "disagree": 0}, "mean_difference": -22.1, "mean_absolute_difference_as_percent_of_the_mean_size": 5.6, "mean_absolute_difference_in_changes_between_members_as_percent_of_their_mean_size": 5.1}, "LDA against r²SCAN+rVV10": {"on_each_member's_sign": {"agree": 4, "disagree": 0}, "on_each_pair's_order": {"agree": 6, "disagree": 0}, "mean_difference": -8.33, "mean_absolute_difference_as_percent_of_the_mean_size": 2.1, "mean_absolute_difference_in_changes_between_members_as_percent_of_their_mean_size": 2.4}, "HSE06 against r²SCAN+rVV10": {"on_each_member's_sign": {"agree": 4, "disagree": 0}, "on_each_pair's_order": {"agree": 6, "disagree": 0}, "mean_difference": 6.15, "mean_absolute_difference_as_percent_of_the_mean_size": 1.6, "mean_absolute_difference_in_changes_between_members_as_percent_of_their_mean_size": 3.8}}}, {"quantity": "the barrier on the lowest free path found, in meV per formula unit", "methods_and_checks": ["DFT, from structures that the learned potential PET-MAD proposed. Each semilocal functional has its own relaxations, and any other method is a single point on those of r²SCAN+rVV10. A film is a bulk cell, strained from its own composition's stress-free wurtzite phase. A barrier is its top over the starting state, so it leaves out the larger climb from any lower structure on the way. On a free path the rows of atoms needn't reverse in step, so its barrier depends on the cell's size. The main method is r²SCAN+rVV10. The other methods have only the saddle that is highest in the main one. Barriers have no measured values. The nearest checks against measurements follow, for r²SCAN+rVV10. The steepest slope of a uniform reversal's energy against its polarisation, in stress-free cells, against alloy films' coercive fields: 4.0 times as large on 9 values (mark 50%). This missed our marks. In clamped AlScN it's 6 times. Films switch by nuclei and moving walls. That slope's relative changes, against those of coercive fields: the changes are 39% off; 12 of 14 go the right way. This met our marks."], "members": [{"member": "Ti", "r²SCAN+rVV10": 95.2, "r²SCAN": 91.0, "PBEsol": 88.5, "LDA": 94.0, "HSE06": 89.2}, {"member": "Zr", "r²SCAN+rVV10": 90.4, "r²SCAN": 86.0, "PBEsol": 85.3, "LDA": 90.5, "HSE06": 83.8}, {"member": "Hf", "r²SCAN+rVV10": 89.6, "r²SCAN": 84.6, "PBEsol": 83.3, "LDA": 89.1, "HSE06": 82.3}, {"member": "Si", "r²SCAN+rVV10": 101.2, "r²SCAN": 95.9, "PBEsol": 93.9, "LDA": 99.9, "HSE06": 93.8}], "agreement": {"margin": 2.0, "all methods": {"on_each_member's_sign": {"agree": 4, "disagree": 0}, "on_each_pair's_order": {"agree": 5, "disagree": 0, "too_close_to_tell": 1}}, "r²SCAN against r²SCAN+rVV10": {"on_each_member's_sign": {"agree": 4, "disagree": 0}, "on_each_pair's_order": {"agree": 5, "disagree": 0, "too_close_to_tell": 1}, "mean_difference": -4.73, "mean_absolute_difference_as_percent_of_the_mean_size": 5.0, "mean_absolute_difference_in_changes_between_members_as_percent_of_their_mean_size": 9.8}, "PBEsol against r²SCAN+rVV10": {"on_each_member's_sign": {"agree": 4, "disagree": 0}, "on_each_pair's_order": {"agree": 5, "disagree": 0, "too_close_to_tell": 1}, "mean_difference": -6.35, "mean_absolute_difference_as_percent_of_the_mean_size": 6.7, "mean_absolute_difference_in_changes_between_members_as_percent_of_their_mean_size": 17.7}, "LDA against r²SCAN+rVV10": {"on_each_member's_sign": {"agree": 4, "disagree": 0}, "on_each_pair's_order": {"agree": 5, "disagree": 0, "too_close_to_tell": 1}, "mean_difference": -0.725, "mean_absolute_difference_as_percent_of_the_mean_size": 0.8, "mean_absolute_difference_in_changes_between_members_as_percent_of_their_mean_size": 12.4}, "HSE06 against r²SCAN+rVV10": {"on_each_member's_sign": {"agree": 4, "disagree": 0}, "on_each_pair's_order": {"agree": 5, "disagree": 0, "too_close_to_tell": 1}, "mean_difference": -6.83, "mean_absolute_difference_as_percent_of_the_mean_size": 7.3, "mean_absolute_difference_in_changes_between_members_as_percent_of_their_mean_size": 12.4}}}, {"quantity": "the polarisation that reverses by the layered hexagonal structure, in μC/cm²", "methods_and_checks": ["DFT, from structures that the learned potential PET-MAD proposed. Each semilocal functional has its own relaxations, and any other method is a single point on those of r²SCAN+rVV10. A film is a bulk cell, strained from its own composition's stress-free wurtzite phase. The nearest checks against measurements follow, for r²SCAN+rVV10. The polarisation, against the remanent one of AlScN, AlBN, AlYN, AlGdN, GaScN and ZnMgO films: 7% off on 15 values (mark 10%); the changes are 37% off; 6 of 6 go the right way. This met our marks."], "members": [{"member": "Ti", "r²SCAN+rVV10": 127.3, "r²SCAN": 126.9, "PBEsol": 127.0, "LDA": 129.4}, {"member": "Zr", "r²SCAN+rVV10": 118.8, "r²SCAN": 118.7, "PBEsol": 118.8, "LDA": 120.6}, {"member": "Hf", "r²SCAN+rVV10": 120.6, "r²SCAN": 120.5, "PBEsol": 120.5, "LDA": 122.7}, {"member": "Si", "r²SCAN+rVV10": 134.5, "r²SCAN": 133.9, "PBEsol": 134.0, "LDA": 136.7}], "agreement": {"margin": 0.3, "all methods": {"on_each_member's_sign": {"agree": 4, "disagree": 0}, "on_each_pair's_order": {"agree": 6, "disagree": 0}}, "r²SCAN against r²SCAN+rVV10": {"on_each_member's_sign": {"agree": 4, "disagree": 0}, "on_each_pair's_order": {"agree": 6, "disagree": 0}, "mean_difference": -0.3, "mean_absolute_difference_as_percent_of_the_mean_size": 0.2, "mean_absolute_difference_in_changes_between_members_as_percent_of_their_mean_size": 3.3}, "PBEsol against r²SCAN+rVV10": {"on_each_member's_sign": {"agree": 4, "disagree": 0}, "on_each_pair's_order": {"agree": 6, "disagree": 0}, "mean_difference": -0.225, "mean_absolute_difference_as_percent_of_the_mean_size": 0.2, "mean_absolute_difference_in_changes_between_members_as_percent_of_their_mean_size": 3.2}, "LDA against r²SCAN+rVV10": {"on_each_member's_sign": {"agree": 4, "disagree": 0}, "on_each_pair's_order": {"agree": 6, "disagree": 0}, "mean_difference": 2.05, "mean_absolute_difference_as_percent_of_the_mean_size": 1.6, "mean_absolute_difference_in_changes_between_members_as_percent_of_their_mean_size": 2.2}}}]}